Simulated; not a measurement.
{"formula": "BaCaAsF", "space_group": "P4/nmm", "property": "Bader charges", "method": {"name": "r²SCAN+rVV10, with Bader's analysis of the density", "program": "our DFT code", "known_error": "In our tests on over 100 crystals, our DFT code's and VASP's mean charges of an element differed by 0.01 e in the median, and by about 0.3 e at most, in perchlorates, where our DFT code's match a calculation with all the electrons."}, "notes": ["A Bader charge is not an oxidation state: in a salt it's usually smaller, and in an alloy it also counts how the atoms share the space.", "Our own script averages the atoms' charges, and gives any maximum of the density on a bond between two like atoms of a non-metal or metalloid to those atoms.", "The remaining notes are on the crystal's structure and ground state.", "The gap in r²SCAN+rVV10 is typically 20 to 30% too narrow, by our tests."], "structure": {"origin_choice": 2, "cell": {"a": 4.746, "c": 9.325}, "sites": [["Ba", "2c", 0.25, 0.25, 0.3706], ["Ca", "2a", 0.75, 0.25, 0], ["As", "2c", 0.25, 0.25, 0.8191], ["F", "2b", 0.75, 0.25, 0.5]], "relaxed_in": "r²SCAN+rVV10", "starting_structure": "a calculated one from the Alexandria database"}, "values": {"mean_charges_e": {"Ba": 1.57, "Ca": 1.32, "As": -2.02, "F": -0.87}, "mean_basin_volumes_Å3": {"Ba": 27.4, "Ca": 15.2, "As": 47.0, "F": 15.4}}, "ground_state": {"method": "r²SCAN+rVV10", "program": "our DFT code", "energy_above_hull_meV_per_atom": 70, "magnetic_order": "none"}, "run_times": {"this_property": ["Our DFT code, r²SCAN+rVV10 single point with Bader charges (8 atoms, 192 k-points): 12 s on 4 vCPUs (AMD EPYC)."]}}